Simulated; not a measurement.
{"formula": "Fr3NaCd2F9", "space_group": "P-3m1", "property": "orbital make-up of the electronic states", "method": {"name": "r²SCAN, with Löwdin's projections of the states", "program": "our DFT code", "known_error": "In our tests on 61 crystals, our DFT code and VASP agreed within 0.05 eV on a centre and 1 point on a share nine times in ten, but another choice of orbitals often changes a share by 10 to 60% of itself, and typically moves a centre by 0.1 eV, or by 0.3 for an early metal's d and 0.7 for a metal's p."}, "notes": ["Our DFT code projects the states on free atoms' orbitals, made orthogonal by Löwdin's method, and our own script averages over energy, so counts and shares are approximate.", "A shell's centre is the mean energy of the middle 80% of its filled states, over all its element's atoms, and its marks are the means around their 10% and 90% points. Its count includes its share of the bonds, so a formally empty shell has one too.", "What a shell has below the lowest energy that is counted, as in the 2s bands of N, O and F, is left out, so its count can be short.", "In our tests against measurement (in arXiv:1505.05245 and arXiv:2007.11150), r²SCAN put the d states of Zn and Cd 1.6 to 3.2 eV too high.", "Energies are from the Fermi level, and states are counted down to −12 eV, or −17 for Cd 4d. A shell may have gaps between its marks, so its centre is a mean and needn't be a level. Weight in a distant band can pull a mark far out, and the centre too.", "Densities of states are of both spins, and are converged to about 5%, except beside narrow peaks and in dips. Those at the Fermi level are averaged over about 0.1 eV, so beside a steep edge they take in its tail.", "The empty d shell of Fr isn't projected on, though those of Ca, Sr and Ba are. So the other atoms' figures take in part of that weight, and can read up to about a fifth higher than they would beside one of those three.", "The rest of the states lies in shells that aren't named, such as most elements' outer s, or in no orbital, as between the atoms. Most metals' empty p shells aren't projected on, so their neighbours' counts and shares take in part of that weight.", "The values leave out spin–orbit coupling.", "The remaining notes are on the crystal's structure and ground state.", "Nearly all the compounds of Fr from which the hull is built are copies of like elements' compounds, so a missing competing phase is likelier than usual.", "Without a U, r²SCAN can turn an insulating oxide or halide with moments into a metal.", "r²SCAN can give a metal moments that are too large, or that the real one lacks, and can choose the wrong order."], "caution": "The crystal's structure or ground state is in some doubt; see the notes after the results.", "values": {"filled_shells": {"Cd 4d": {"electrons_per_atom": 9.8, "centre_eV": -5.47, "lower_mark_eV": -6.0, "upper_mark_eV": -3.2}, "F 2p": {"electrons_per_atom": 5.7, "centre_eV": -1.38, "lower_mark_eV": -3.7, "upper_mark_eV": -0.5}}, "states_at_the_fermi_level_per_eV_per_atom": 0.24, "mean_states_per_eV_per_atom_in_ranges_from_the_fermi_level": {"−1.5 to 0 eV": 1.58, "−0.3 to 0 eV": 0.19, "0 to 0.3 eV": 0.22, "0 to 1.5 eV": 0.044}, "shares_at_the_fermi_level_percent": {"F 2p": 80, "Cd 4d": 18, "the rest": 1}, "states_at_the_fermi_level_per_eV_per_atom_of_its_element": {"Cd 4d": 0.34, "F 2p": 0.33}}, "structure": {"cell": {"a": 6.372, "c": 7.83}, "sites": [["Fr", "1a", 0, 0, 0], ["Fr", "2d", "1/3", "2/3", 0.3445], ["Na", "1b", 0, 0, 0.5], ["Cd", "2d", "1/3", "2/3", 0.8366], ["F", "3e", 0.5, 0, 0], ["F", "6i", 0.1719, 0.8281, 0.6796]], "relaxed_in": "r²SCAN", "starting_structure": "a guess, made by putting other elements into another crystal's structure, with its cell estimated from like compounds, by learned potentials and a fit to DFT's volumes"}, "ground_state": {"method": "r²SCAN", "program": "our DFT code", "energy_above_hull_meV_per_atom": 5, "magnetic_order": "ferromagnetic", "kind_of_order_is_decided_in_this_method": false}, "notes_on_the_results": {"notes": ["Within 1.5 eV of the Fermi level the density of states, per eV and atom and averaged over about 0.1 eV, is highest (2.68) at −0.75 eV. It stays above half of that from −1.28 to −0.38 eV. Within 1.5 eV of the Fermi level it is lowest (0.000) at the upper end of that range.", "The remaining notes are on the crystal's structure and ground state.", "The magnetic order is undecided, since a rougher run with opposed spins, which are slight within the atomic spheres, ended near or below parallel spins and wasn't followed up.", "The ground state's Fermi level lies about 0.1 eV below a gap of about 5.0 eV, with 1 hole between them for every 15 atoms.", "Spin–orbit coupling takes the ground state's density of states at the Fermi level from 0.24 to 0.41 per eV per atom."]}, "run_times": {"this_property": ["Our DFT code, r²SCAN single point with density of states (15 atoms, 245 k-points, 1,296-point k-mesh for the density of states, spin-polarised): 82 s on 16 vCPUs (Intel Xeon)."]}}